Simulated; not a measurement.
{"formula": "CaSnO3", "space_group": "I4/mcm", "property": "Bader charges", "method": {"name": "r²SCAN, with Bader's analysis of the density", "program": "our DFT code", "known_error": "In our tests on over 100 crystals, our DFT code's and VASP's mean charges of an element differed by 0.01 e in the median, and by about 0.3 e at most, in perchlorates, where our DFT code's match a calculation with all the electrons."}, "notes": ["A Bader charge is not an oxidation state: in a salt it's usually smaller, and in an alloy it also counts how the atoms share the space.", "Our own script averages the atoms' charges, and gives any maximum of the density on a bond between two like atoms of a non-metal or metalloid to those atoms.", "The values leave out spin–orbit coupling.", "The remaining notes are on the crystal's structure and ground state.", "The gap in r²SCAN is typically 20 to 30% too narrow, by our tests."], "structure": {"cell": {"a": 5.558, "c": 8.111}, "sites": [["Ca", "4b", 0, 0.5, 0.25], ["Sn", "4c", 0, 0, 0], ["O", "4a", 0, 0, 0.25], ["O", "8h", 0.1776, 0.6776, 0]], "relaxed_in": "r²SCAN", "starting_structure": "a calculated one from the Open Quantum Materials Database"}, "values": {"mean_charges_e": {"Ca": 1.63, "Sn": 2.61, "O": -1.41}, "mean_basin_volumes_Å3": {"Ca": 12.4, "Sn": 9.3, "O": 13.7}}, "ground_state": {"method": "r²SCAN", "program": "our DFT code", "energy_above_hull_meV_per_atom": 66, "magnetic_order": "none"}, "notes_on_the_results": {"notes": ["The remaining notes are on the crystal's structure and ground state.", "The crystal lies 66 meV per atom above another structure of this formula, a measured one (COD 9015404) in space group Pnma."]}, "run_times": {"this_property": ["Our DFT code, r²SCAN single point with Bader charges (10 atoms, 7×7×7 k-mesh): 12 s on 4 vCPUs (Intel Xeon)."]}}